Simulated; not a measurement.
{"formula": "Ca2B6O11", "space_group": "P2_1/c", "property": "point defect", "of": {"defect": "N on O's site", "site": ["O", "4e", 0.1142, 0.6351, 0.0287]}, "method": {"name": "HSE06 supercell at one k-point, with the atoms held where r²SCAN left them after a search in PBEsol, and corrected for its size", "program": "VASP 6.6.1, with our DFT code for the band gap and the permittivities, and pydefect 0.10.1 for the correction"}, "notes": ["Only the nearest neighbours are listed, so longer bonds may be left out.", "The remaining notes are on the crystal's structure and ground state.", "The gap in r²SCAN is typically 20 to 30% too narrow, by our tests."], "caution": "Some of these results are doubtful; see the notes after them.", "structure": {"cell": {"a": 8.568, "b": 10.724, "c": 8.631, "beta": 111.31}, "sites": [["Ca", "4e", 0.0251, 0.0085, 0.2814], ["Ca", "4e", 0.4157, 0.1615, 0.6406], ["B", "4e", 0.0092, 0.2495, 0.9881], ["B", "4e", 0.196, 0.237, 0.3073], ["B", "4e", 0.24, 0.6157, 0.6212], ["B", "4e", 0.2852, 0.6554, 0.1006], ["B", "4e", 0.287, 0.0635, 0.9599], ["B", "4e", 0.4163, 0.08, 0.267], ["O", "4e", 0.0709, 0.1988, 0.1543], ["O", "4e", 0.0803, 0.6527, 0.6261], ["O", "4e", 0.1142, 0.6351, 0.0287], ["O", "4e", 0.1437, 0.195, 0.4448], ["O", "4e", 0.2199, 0.5506, 0.463], ["O", "4e", 0.2239, 0.1241, 0.8075], ["O", "4e", 0.326, 0.5352, 0.7647], ["O", "4e", 0.3458, 0.7264, 0.6376], ["O", "4e", 0.362, 0.1803, 0.3462], ["O", "4e", 0.3983, 0.5582, 0.1378], ["O", "4e", 0.3997, 0.1189, 0.0959]], "relaxed_in": "r²SCAN", "starting_structure": "a calculated one from the Materials Project"}, "values": {"host_band_gap_eV": 7.52, "stable_charges": null, "transition_levels": [{"charges": "+2/0", "above_valence_band_eV": null, "below_conduction_band_eV": null}, {"charges": "0/-1", "above_valence_band_eV": 2.36, "below_conduction_band_eV": 5.16}]}, "ground_state": {"method": "r²SCAN", "program": "our DFT code", "energy_above_hull_meV_per_atom": 0, "magnetic_order": "none"}, "notes_on_the_results": {"notes": ["Charges from +3 to −1 were calculated, in a supercell of 76 atoms whose images lie 8.6 Å apart. There, at one mean-value k-point, away from Γ, VASP relaxed 20 defect structures with PBEsol, and then, with r²SCAN, the best at each charge that the defect held. A relaxation stops, often at its first step in the second functional, once it is predicted to gain under 4 meV more in the first or 8 meV in the second, and that gain is counted. One that runs out of steps may have up to 50 meV left. The size correction (after Kumagai and Oba) uses a static permittivity of 6.6 to 7.3 by axis. Of three sites it is on the one that is lowest at a charge of −1, by 0.56 and 0.96 eV in PBEsol. Its other charges were started only there, and on another site its levels may differ. Of the eleven sites that O has, only three were calculated.", "VASP then ran HSE06 on four of the defect's structures and on the perfect cell, with the atoms held. Those are the states that were stable in r²SCAN or might become so, and the hybrid hasn't tested any other charge. The valence-band top is the perfect cell's highest level, moved by r²SCAN's step from its k-point to the true top, and the gap of 7.5 eV is HSE06's by our DFT code.", "The study in r²SCAN has these doubts. The closed shell at a charge of +1 came out unstable beside a stable open one, from whose structure it wasn't started. So a lower form or spin of it may have been missed, and its energy and levels aren't settled. The hybrid ran only on its structures, so a level beside a charge of +1 isn't settled here either.", "As the Fermi level rises through the gap, the defect's charge seems to go from +2 to 0, then −1. (+2/0) isn't settled, and came out 1.14 eV above the valence-band top and 6.38 eV below the conduction-band bottom. It takes more than one electron at once (negative U), and there the charge +1 lies 0.26 eV higher. (0/−1) lies 2.36 eV above the valence-band top and 5.16 eV below the conduction-band bottom.", "Counting from the valence-band top, the study from r²SCAN's energies, in the same gap, has (+2/0) at 1.01 eV; (0/−1) at 2.40 eV. Not all of that study's levels are settled.", "At a charge of −1, it has 2 B at 1.39 to 1.52 Å, where O had 2 B at 1.38 to 1.60 Å. At a charge of 0, with one unpaired electron and 74% of the atoms' spin on one N, it has 2 B at 1.46 to 1.57 Å, where O had 2 B at 1.38 to 1.60 Å. At a charge of +2, with one unpaired electron and 86% of the atoms' spin on one N and one O, it has 1 O at 1.31 Å and 2 B at 1.49 Å, where O had 2 B at 1.38 to 1.60 Å, and lies 0.4 Å off the site, and one O atom has moved 2.4 Å towards the defect's site.", "At a charge of +2, HSE06 leaves a force of 1.1 eV/Å, net of any in the perfect cell, on an atom, so that state might gain up to some tenths of an eV by relaxing.", "HSE06 often makes so wide a gap too narrow, by a few tenths of an eV or, in the widest, by over 2 eV, so levels may lie further from one edge or both than is given, and one just inside the true gap may be missed."], "on_the_method": {"known_error": "Only two deep acceptors' levels were checked, which were 0.06 and 0.13 eV deeper than measured."}}, "run_times": {"this_property": ["Our DFT code, r²SCAN single point (76 atoms, 16 k-points): 23 s on 16 vCPUs (Intel Xeon).", "Our DFT code, HSE06 single point (76 atoms, 8 k-points): 2.4 min on 32 vCPUs (Intel Xeon).", "Our DFT code, r²SCAN single point with band energies (76 atoms, 36 k-points, bands at 4 k-points): 23 s on 16 vCPUs (Intel Xeon).", "Our DFT code, r²SCAN DFPT Γ-point phonons, permittivity and Born charges with their ground state (76 atoms, 16 k-points, further k-points of its own for the field's response): 12 min on 16 vCPUs (Intel Xeon).", "pydefect, finite-size charge corrections, 24 runs: 2 to 4 s each on 4 vCPUs, summing to 53 s.", "Its runs, timed or not, include those on the perfect crystal, and the semilocal search for the defect's structures."]}}